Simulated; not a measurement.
{"formula": "La2Mn3FeGe4", "space_group": "P-4m2", "property": "relaxed structure and formation energy", "method": {"name": "r²SCAN", "program": "dft", "known_error": "On magnetic metals in our tests, it missed measured formation enthalpies by 0.08 eV per atom and volumes by 2% on average. Its competing phases and elements may have used any of our builds. Put on one zero, their energies agreed within 0.13 meV per atom in nine of ten, but about one magnetic run in fifty ended in another state."}, "notes": ["A learned potential took the relaxation's first steps, and DFT finished it. No distortion of lower symmetry was looked for, except any that an order of spins or orbitals brings, so the crystal may be unstable against one.", "The hull is built from a list of measured and predicted phases of these elements, in the same method. Most of those were relaxed by a learned potential and then loosely by DFT, which in a few left the potential's cell as it was.", "In our tests the cohesive energies of 22 transition metals missed by 0.4 eV per atom on average, and a compound carries its elements' errors in proportion.", "The states at the Fermi level are averaged over about 0.1 eV.", "A label such as Mn1 counts that element's sites, in the structure's order.", "Our list of phases has no other structure of this formula, so none was compared.", "r²SCAN puts the magnetic metals Cr, Fe and Co too low in energy beside many of their compounds, so one that has been made can seem unstable, most of all where that element is among its competing phases. In our tests, the formation energies of CoSb, Co₂P, Zr₂Co, HfCo₂, FeGe, FeSi and Cr₃Si lay about 0.1 to 0.2 eV per atom above measured ones, but those of Pt's alloys with Cr or Fe (CrPt₃, FePt, FePt₃ and Fe₃Pt) lay about as far below.", "r²SCAN can give a metal moments that are too large, or that the real one lacks, and can choose the wrong order."], "caution": "Some of these results are doubtful; see the notes after them.", "structure": {"cell": {"a": 4.226, "c": 10.853}, "sites": [["La", "2g", 0, 0.5, 0.2553], ["Mn", "1a", 0, 0, 0], ["Mn", "1b", 0.5, 0.5, 0], ["Mn", "1c", 0.5, 0.5, 0.5], ["Fe", "1d", 0, 0, 0.5], ["Ge", "2g", 0, 0.5, 0.6212], ["Ge", "2g", 0, 0.5, 0.8671]], "relaxed_in": "r²SCAN", "before_relaxation": {"source": "a guess, made by putting other elements into another crystal's structure, and relaxing or resizing it with learned potentials", "space_group": "P-4m2", "cell": {"a": 4.187, "c": 11.179}, "sites": [["La", "2g", 0, 0.5, 0.2556], ["Mn", "1a", 0, 0, 0], ["Mn", "1b", 0.5, 0.5, 0], ["Mn", "1c", 0.5, 0.5, 0.5], ["Fe", "1d", 0, 0, 0.5], ["Ge", "2g", 0, 0.5, 0.6243], ["Ge", "2g", 0, 0.5, 0.8635]]}}, "values": {"formation_energy_eV_per_atom": -0.59, "energy_above_hull_meV_per_atom": 21, "cohesive_energy_eV_per_atom": 4.36, "band_gap_eV": 0.0, "states_at_fermi_level_per_eV_per_atom": 0.34, "unenhanced_sommerfeld_coefficient_mJ_per_K2_per_mol_of_atoms": 0.8, "density_g_per_cm3": 6.76, "volume_Å3_per_atom": 19.38, "magnetic_order": "antiferromagnetic", "kind_of_order_is_decided_in_this_method": false, "net_moment_μB_per_formula_unit": 0.0, "dimensions_of_bonding": 3, "is_polar": false, "nearest_neighbours_Å": {"Fe–Ge": 2.49, "Mn–Ge": 2.49, "La–Ge": 3.27}, "neighbours": {"La": "8 Ge (4 at 3.27 and 4 at 3.28 Å), 6 Mn (2 at 3.39 and 4 at 3.48 Å) and 2 Fe at 3.39 Å", "Mn1 and Mn2": "4 Ge at 2.56 Å, 4 Mn at 2.99 Å and 4 La at 3.48 Å", "Mn3": "4 Ge at 2.49 Å, 4 Fe at 2.99 Å and 4 La at 3.39 Å", "Fe": "4 Ge at 2.49 Å, 4 Mn at 2.99 Å and 4 La at 3.39 Å", "Ge1": "2 Mn at 2.49 Å, 2 Fe at 2.49 Å, 1 Ge at 2.67 Å and 4 La at 3.28 Å", "Ge2": "4 Mn at 2.56 Å, 1 Ge at 2.67 Å and 4 La at 3.27 Å"}, "lowest_mixture_of_other_formulas": [{"formula": "LaMn2Ge2", "space_group": "I4/mmm", "share_of_atoms": 0.75, "formation_energy_eV_per_atom": -0.653, "structure_is_from": "the Materials Project"}, {"formula": "La3Ge5", "space_group": "Fdd2", "share_of_atoms": 0.133, "formation_energy_eV_per_atom": -0.855, "structure_is_from": "the Materials Project"}, {"formula": "Fe9Ge", "space_group": "C2/m", "share_of_atoms": 0.083, "formation_energy_eV_per_atom": -0.05, "structure_is_by_analogy": true}, {"formula": "Fe3Ge", "space_group": "Pm-3m", "share_of_atoms": 0.033, "formation_energy_eV_per_atom": -0.075, "structure_is_from": "the Materials Project"}], "energy_above_that_mixture_meV_per_atom": 21}, "notes_on_the_results": {"notes": ["The formation energy is relative to double hcp La, antiferromagnetic δ-Mn (lower in r²SCAN than its usual form), ferromagnetic bcc Fe and diamond Ge.", "The relaxed crystal is itself among the listed phases, one built by analogy with a form of Nd₂Mn₃FeGe₄.", "The magnetic order is undecided, since the lowest states are too close to rank with confidence.", "In its magnetic order, a distortion shifts atoms by up to 0.03 Å, which is averaged out in the structure that is given."]}, "run_times": {"relaxation_and_ground_state": ["The learned potential PET-OMat, first guess at the structure, which DFT may not use (10 atoms): 10 s on 4 vCPUs (Intel Xeon).", "r²SCAN single point, 10 runs (10 atoms, spin-polarised): from 28 s (50 k-points) to 62 s (432 k-points) on 4 vCPUs (AMD EPYC), summing to 6.1 min.", "r²SCAN single point, 23 runs (spin-polarised): from 22 s (20 atoms, 128 k-points, light settings) to 67 s (20 atoms, 288 k-points) on 16 vCPUs (AMD EPYC), summing to 11 min.", "r²SCAN relaxation, 4 runs (spin-polarised): from 26 s (10 atoms, 200 k-points, 7 steps) to 41 s (20 atoms, 100 k-points, 5 steps) on 16 vCPUs (AMD EPYC), summing to 2.2 min.", "r²SCAN single point with band energies (20 atoms, 288 k-points, bands at 122 k-points, spin-polarised): 2.6 min on 16 vCPUs (AMD EPYC).", "Together these used 4.7 vCPU-hours."]}}